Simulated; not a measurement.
{"formula": "CsNa2CeI6", "space_group": "R3", "property": "refractive index and optical absorption", "method": {"name": "r²SCAN+U by independent particles, moved to HSE06's gap, without excitons, local fields, phonons or spin–orbit coupling", "program": "dft", "known_error": "We have no test on magnets, and in our tests on 54 other crystals with direct gaps over 1.2 eV, it missed the refractive index measured below the gap by 3% on average."}, "notes": ["Spin–orbit coupling, which is left out, splits a partly filled f shell, and may change the gap and this spectrum markedly.", "The onsets share the error of HSE06's gap. We have no test on such magnets, and in our tests on 44 magnetic insulators of 3d metals HSE06 missed the measured gap by 0.7 eV on average.", "Coordinates of k are in the reciprocal axes of the conventional cell.", "The remaining notes are on the crystal's structure and ground state.", "In our tests on UO₂, CeO₂ and CeF₃, the gap in r²SCAN+U was about 1 to 3 eV too narrow (against the measured gaps in Chen and Kaltsoyannis, J. Phys. Chem. C 126, 11426, 2022; Lukens et al., Chemical Science, 2023; and Itoh et al., Journal of Luminescence, 2009).", "r²SCAN+U can choose the wrong magnetic order, or give one to a crystal that really has none."], "caution": "The crystal's structure or ground state is in some doubt; see the notes after the results.", "structure": {"cell": {"a": 8.314, "c": 22.78}, "sites": [["Cs", "3a", 0, 0, 0], ["Na", "3a", 0, 0, 0.2033], ["Na", "3a", 0, 0, 0.7213], ["Ce", "3a", 0, 0, 0.5318], ["I", "9b", 0.004, 0.3368, 0.1271], ["I", "9b", 0.1034, 0.7615, 0.2886]], "relaxed_in": "r²SCAN+U (U = 1 eV on Ce)", "starting_structure": "a calculated one from the Alexandria database"}, "values": {"refractive_index_at_long_wavelengths": 1.74, "electronic_permittivity": 3.04, "refractive_index_at_589_nm": 1.78, "birefringence_at_long_wavelengths": 0.003, "birefringence_at_589_nm": 0.003, "abbe_number": 32, "onset_of_direct_absorption_at_1_per_μm_eV": 4.65, "onset_above_band_gap_eV": 0.46, "onset_of_direct_absorption_at_10_per_μm_eV": 5.56, "direct_absorption_at_589_nm_per_μm": 0, "efficiency_of_an_ideal_solar_cell_0.5_μm_thick_by_direct_absorption_percent": 0.0}, "ground_state": {"method": "r²SCAN+U", "program": "dft", "energy_above_hull_meV_per_atom": 29, "magnetic_order": "ferromagnetic", "kind_of_order_is_decided_in_this_method": false}, "notes_on_the_results": {"notes": ["Every transition is moved up by 2.08 eV, which makes the least direct gap 4.19 eV, as in HSE06. That is also its band gap.", "The transition across r²SCAN+U's least direct gap, at the zone-boundary point k = (0, 0.5, 1), is forbidden or nearly so: its Kane energy 2|p|²/m is under 0.01 eV. The first transition at that point whose mean Kane energy is 1 eV or more lies 2.14 eV higher.", "Direct absorption that is under 1 per μm, but can still matter in a thick piece, begins at the least direct gap of 4.19 eV.", "The polarisations' onsets lie close together: their spread, from where one reaches 1 per μm to where all do, is 0.01 eV.", "Up to 11 eV, the mean ε₂, smoothed by 0.1 eV, has peaks of 0.28 at 4.8 eV, 0.77 at 5.7 eV, 3.1 at 6.6 eV and 5.1 at 8.8 eV.", "A first run for the transitions at the least direct gap, which isn't listed, settled in another electronic state. It was repeated from the ground state's saved density, and its time includes finding that density again. That density is from an SCF without the optical output, with a smearing of 0.05 eV, starting moments of up to 1.03 μB (the ground state's reach 1.03) and the setting mixing: {negative_modes: turned}. The listed iterations are the optical run's alone. In a magnet one shift for all transitions is crude, and those within an ion's own shell, which colour many such crystals, are missing. If p, d or f levels of I form a band edge, spin–orbit coupling mixes them, which can brighten a weak or forbidden transition, though not one that parity forbids. r²SCAN+U misplaces the f levels of Ce, so the transitions from or to them are unreliable.", "The remaining notes are on the crystal's structure and ground state.", "The magnetic order is undecided, since the lowest states are too close to rank with confidence. The spins lie 8.3 Å or more apart and hardly couple, so they would be paramagnetic at all but the lowest temperatures."]}, "run_times": {"this_property": ["HSE06 single point with band energies (10 atoms, 16 k-points, bands at 4 k-points, spin-polarised): 5.0 min on 16 vCPUs (Intel Xeon).", "r²SCAN+U single point with independent-particle optics, 2 runs (10 atoms, 108 k-points, spin-polarised): 20 min (1 k-point for the optics, 36 empty bands) and 23 min (87 empty bands, k·p interpolation between the k-points) on 16 vCPUs (Intel Xeon).", "Together these used 13 vCPU-hours."]}}